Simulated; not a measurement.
{"formula": "BiSc(PO4)2", "space_group": "P-3m1", "property": "Bader charges", "method": {"name": "r²SCAN, with Bader's analysis of the density", "program": "our DFT code", "known_error": "In our tests on over 100 crystals, our DFT code's and VASP's mean charges of an element differed by 0.01 e in the median, and by about 0.3 e at most, in perchlorates, where our DFT code's match a calculation with all the electrons."}, "notes": ["A Bader charge is not an oxidation state: in a salt it's usually smaller, and in an alloy it also counts how the atoms share the space.", "Our own script averages the atoms' charges, and gives any maximum of the density on a bond between two like atoms of a non-metal or metalloid to those atoms.", "The values leave out spin–orbit coupling.", "The remaining notes are on the crystal's structure and ground state.", "With spin–orbit coupling a gap in r²SCAN is usually too narrow, so it needn't be nearer the real one than the gap without."], "structure": {"cell": {"a": 5.178, "c": 6.727}, "sites": [["Bi", "1a", 0, 0, 0], ["Sc", "1b", 0, 0, 0.5], ["P", "2d", "1/3", "2/3", 0.2148], ["O", "2d", "1/3", "2/3", 0.9895], ["O", "6i", 0.1716, 0.8284, 0.2932]], "relaxed_in": "r²SCAN", "starting_structure": "a calculated one from the Alexandria database"}, "values": {"mean_charges_e": {"Bi": 2.14, "Sc": 2.22, "P": 3.89, "O": -1.52}, "mean_basin_volumes_Å3": {"Bi": 17.1, "Sc": 8.4, "P": 2.7, "O": 15.3}}, "ground_state": {"method": "r²SCAN", "program": "our DFT code", "energy_above_hull_meV_per_atom": 93, "magnetic_order": "none"}, "notes_on_the_results": {"notes": ["The remaining notes are on the crystal's structure and ground state.", "Without spin–orbit coupling, a wide gap in r²SCAN of an oxide of Bi is typically within about 10% of the measured edge of absorption."]}, "run_times": {"this_property": ["Our DFT code, r²SCAN single point with Bader charges (12 atoms, 288 k-points): 21 s on 4 vCPUs (AMD EPYC)."]}}